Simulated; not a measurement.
{"formula": "Hf2TaCo", "space_group": "P4/mmm", "property": "Bader charges", "method": {"name": "r²SCAN, with Bader's analysis of the density", "program": "our DFT code", "known_error": "In our tests on over 100 crystals, our DFT code's and VASP's mean charges of an element differed by 0.01 e in the median, and by about 0.3 e at most, in perchlorates, where our DFT code's match a calculation with all the electrons."}, "notes": ["A Bader charge is not an oxidation state: in a salt it's usually smaller, and in an alloy it also counts how the atoms share the space.", "Our own script averages the atoms' charges, and gives any maximum of the density on a bond between two like atoms of a non-metal or metalloid to those atoms.", "Electrons between the atoms, as in an electride, count as an atom's unless the density has a maximum there.", "The values leave out spin–orbit coupling.", "The remaining notes are on the crystal's structure and ground state.", "r²SCAN puts the magnetic metals Cr, Fe and Co too low in energy beside many of their compounds, so one that has been made can seem unstable, most of all where that element is among its competing phases.", "r²SCAN can give a metal moments that are too large, or that the real one lacks, and can choose the wrong order."], "values": {"mean_charges_e": {"Hf": 1.08, "Ta": -0.81, "Co": -1.35}, "mean_basin_volumes_Å3": {"Hf": 15.3, "Ta": 23.4, "Co": 17.9}}, "structure": {"cell": {"a": 3.132, "c": 7.327}, "sites": [["Hf", "2g", 0, 0, 0.2794], ["Ta", "1c", 0.5, 0.5, 0], ["Co", "1d", 0.5, 0.5, 0.5]], "relaxed_in": "r²SCAN", "starting_structure": "a calculated one from the Alexandria database"}, "ground_state": {"method": "r²SCAN", "program": "our DFT code", "energy_above_hull_meV_per_atom": 80, "magnetic_order": "ferromagnetic"}, "run_times": {"this_property": ["Our DFT code, r²SCAN single point with Bader charges (4 atoms, 2,904 k-points, spin-polarised): 90 s on 4 vCPUs (AMD EPYC)."]}}